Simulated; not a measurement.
{"material": "amorphous SiO₂/largely crystalline HfO₂ with an oxide layer of 75% Ga and 25% Be", "family": "dipole layers between amorphous silica and largely crystalline hafnia", "design": {"dopant": "Be", "codopant": "Ga", "share": 75}, "added_cations_1e14_per_cm2": {"Be": 1.81, "Ga": 5.44}, "method": "Learned potentials made this structure. NEP89 quenched the two films, and PET-MAD relaxed them, and then, with every mass set to 25 u, melted the middle of the stack at 5000 K, held it at 3200 K for 4.5 ps, cooled it to 1400 K in 9 ps and then to 100 K, and relaxed it. r²SCAN at 500 eV (PAW, Γ point, dipole correction) then relaxed it for up to 12 steps, towards 0.12 eV/Å. Atoms tagged 0 stayed where the potentials put them, and those tagged 2 moved as one body. The undoped stacks' and crystalline oxides' values were calculated beforehand in the DFT code, with the same PAW files. A threshold shift is the vacuum step of a blank, which is the same stack with a layer of HfO₂, less this stack's.", "check_against_measurements": "This method missed its check: for six elements, differences between mean shifts were 0.32 V off, where 0.25 was allowed and predicting no change gives 0.44. That supports a large change's direction, and not its size. The other quantities are unchecked. No measured shift was compared for Be. No measured shift was compared for Ga.", "limits": "There is no silicon channel, gate metal or fixed charge, and the layer was put at the interface by hand. The potentials have no explicit long-range electrostatics. PET-MAD's energies favour large dipoles more than r²SCAN's do, so it probably exaggerates differences between layers. The slab's free faces can set its gap. The melt's height is fixed by an assumed volume for each oxide, which the added thickness mostly repeats.", "note": "This is one small glass. Its step scatters from glass to glass by 0.6 to 1.2 V, depending on the layer, so only the mean of many is a prediction. A state's shares are as the DFT code divides it among the atoms, and another division would give other shares.", "zero_of_the_shifts": "The blank only adds HfO₂ to HfO₂, which should shift nothing, yet its vacuum step lies 0.26 ± 0.05 V from that of the stack with no layer, for an unknown cause. So the zero of these shifts is unsure by about that much, and those from the blank were mostly more negative than the measured ones.", "threshold_shift_of_all_cells_V": {"mean": 0.163, "standard_error": 0.08, "cells": 128, "mean_from_the_stack_with_no_layer": 0.428}, "r2SCAN": {"vacuum_step_hafnia_less_silica_eV": -1.831, "slab_gap_eV": 4.347, "highest_filled_state_shares": {"O": 0.96, "Si": 0.0, "Hf": 0.02, "Ga": 0.02, "Be": 0.0}, "lowest_empty_state_shares": {"O": 0.39, "Si": 0.0, "Hf": 0.6, "Ga": 0.0, "Be": 0.0}, "threshold_shift_V": 0.776, "largest_force_left_eV_per_angstrom": 0.253, "dopants": {"Be": {"effective_coordination_number": 2.53, "oxygen_bond_angstrom": 1.524, "share_of_its_oxygens_on_Si": 0.4, "share_of_its_oxygens_on_Hf": 0.6}, "Ga": {"effective_coordination_number": 3.94, "oxygen_bond_angstrom": 1.877, "share_of_its_oxygens_on_Si": 0.38, "share_of_its_oxygens_on_Hf": 0.67}}, "Si_O_Si_bridges": 40, "oxygens_on_one_Si": 16, "O_O_bonds": 0}, "structure_from_the_learned_potentials": {"cell_angstrom": [10.5, 10.5, 28.0], "elements": "O Si O O O Si Si Si Si O O Si O O Si O O Si O O O Si O O O O O Si Si Si O O O O O Si O Si O Si O O O Si Si O O O Si Si O O Si O Si O O O O O O Si O O Si O O O O O O Si Hf O O Hf O Hf O Hf O O Hf O Hf O O O O O Hf Hf Hf O O Hf O O O Hf O Hf O Hf O O O O Hf Hf Hf Hf O Hf O O O Hf O O O O O Hf O Hf O O O O Hf O O O O Hf O O O O O Hf O O O Ga O Be O O O Ga Ga O Ga O Be O Ga O Ga O O", "tags": "0001011010000111101011011110001101000101110000011001111010000110010101112222112111222211111122212211222211112211122221122121221111122111212222111111111111111111111", "positions_angstrom": [[9.705, 2.914, 5.083], [5.353, 4.503, 6.494], [2.316, 9.972, 5.608], [6.277, 3.498, 10.274], [0.91, 6.389, 7.423], [7.671, 8.144, 15.42], [6.086, 10.283, 11.32], [0.956, 6.766, 5.824], [1.204, 8.564, 10.799], [6.154, 0.969, 7.689], [7.594, 1.298, 5.521], [10.492, 2.656, 8.233], [0.578, 3.699, 7.138], [6.464, 6.225, 9.802], [5.022, 2.538, 10.721], [1.443, 7.402, 9.716], [1.667, 9.982, 10.134], [9.18, 1.547, 5.86], [5.549, 10.08, 9.786], [6.654, 5.392, 6.114], [2.182, 4.78, 12.532], [1.941, 8.546, 13.724], [1.204, 1.643, 8.611], [8.853, 3.045, 16.596], [6.806, 6.875, 16.162], [5.567, 1.338, 11.696], [9.229, 8.429, 15.934], [7.882, 5.614, 7.12], [3.874, 9.891, 6.144], [2.011, 6.292, 8.609], [10.152, 8.777, 11.324], [9.079, 6.048, 9.954], [5.508, 2.968, 5.977], [4.013, 6.306, 11.336], [10.183, 0.298, 5.51], [0.75, 9.684, 6.073], [4.953, 0.424, 5.442], [7.899, 6.993, 9.423], [9.308, 1.839, 7.458], [3.083, 4.987, 11.192], [9.682, 0.12, 9.618], [3.941, 3.566, 11.315], [0.666, 5.363, 5.001], [6.073, 1.426, 6.124], [3.725, 6.947, 6.306], [9.153, 5.271, 6.275], [5.13, 4.514, 8.115], [2.379, 5.066, 9.665], [8.599, 1.666, 15.854], [10.303, 4.247, 5.816], [4.221, 5.457, 5.849], [9.936, 3.429, 9.5], [0.716, 0.141, 9.013], [8.099, 0.588, 17.04], [6.273, 4.714, 9.24], [3.804, 10.355, 7.708], [10.048, 0.929, 15.405], [2.442, 7.147, 5.37], [4.506, 8.368, 6.069], [0.769, 9.697, 7.706], [0.193, 8.203, 5.607], [8.907, 9.598, 10.626], [7.737, 10.363, 11.472], [7.91, 7.113, 7.77], [4.909, 0.551, 8.658], [2.133, 8.389, 12.116], [7.689, 4.542, 8.341], [4.341, 1.855, 9.415], [3.37, 6.848, 7.903], [3.502, 8.279, 14.203], [7.973, 8.496, 9.901], [1.096, 0.984, 14.771], [0.828, 6.582, 22.56], [0.819, 2.58, 20.992], [0.827, 5.105, 21.176], [4.325, 1.328, 22.573], [1.373, 10.003, 14.143], [9.65, 9.784, 17.526], [2.577, 5.432, 22.993], [0.96, 2.448, 18.954], [7.446, 1.647, 14.749], [4.174, 8.836, 17.196], [6.075, 3.991, 21.466], [6.077, 0.18, 22.999], [0.824, 1.325, 22.572], [7.823, 10.359, 21.178], [6.338, 4.262, 15.721], [2.46, 3.865, 19.337], [5.93, 6.481, 19.023], [0.514, 0.673, 18.133], [4.871, 7.626, 15.594], [2.54, 4.837, 17.464], [7.826, 6.581, 22.563], [4.322, 7.829, 20.985], [0.825, 10.36, 21.171], [7.901, 7.132, 19.005], [2.574, 2.622, 22.947], [7.821, 2.581, 20.987], [1.021, 7.358, 14.24], [6.168, 10.213, 17.636], [6.078, 7.871, 22.94], [7.825, 1.33, 22.571], [4.326, 10.356, 21.184], [2.575, 3.99, 21.471], [2.867, 1.311, 18.958], [2.205, 1.099, 16.002], [4.308, 6.174, 16.974], [9.779, 6.374, 18.929], [6.075, 9.243, 21.468], [9.574, 9.246, 21.457], [7.33, 5.59, 14.42], [2.578, 10.325, 17.653], [7.059, 4.147, 13.163], [4.326, 6.576, 22.568], [2.569, 7.874, 22.938], [9.568, 2.626, 22.949], [7.821, 7.831, 20.978], [0.936, 7.534, 18.826], [7.743, 8.758, 17.892], [9.576, 5.436, 22.99], [4.325, 5.105, 21.177], [6.4, 9.195, 15.605], [9.576, 7.876, 22.928], [4.281, 7.638, 18.896], [4.322, 2.577, 20.988], [2.574, 9.242, 21.463], [9.204, 5.538, 15.499], [9.746, 3.58, 19.301], [9.779, 8.946, 19.331], [6.16, 3.688, 19.354], [9.678, 4.657, 17.453], [9.577, 0.182, 22.988], [6.076, 5.43, 22.991], [5.696, 9.166, 19.312], [7.832, 5.297, 17.996], [5.935, 4.882, 17.586], [2.571, 0.179, 22.992], [2.59, 9.01, 19.327], [7.825, 5.108, 21.175], [0.828, 7.83, 20.974], [6.072, 2.622, 22.942], [9.574, 3.993, 21.472], [2.84, 4.026, 15.568], [4.318, 3.427, 17.565], [5.47, 9.087, 12.2], [6.244, 2.913, 14.22], [6.214, 1.286, 18.981], [9.121, 4.635, 9.522], [4.428, 2.505, 14.258], [0.954, 3.557, 17.301], [0.872, 6.132, 17.0], [2.62, 3.549, 13.783], [4.508, 2.234, 19.062], [1.389, 2.183, 13.769], [4.632, 7.516, 12.512], [5.426, 6.577, 13.942], [7.08, 2.423, 19.557], [7.942, 7.504, 13.973], [3.803, 2.311, 16.004], [1.022, 8.843, 17.227], [10.409, 6.925, 15.514], [2.624, 6.425, 18.917], [4.528, 0.81, 16.966]]}, "structure_after_r2SCAN": {"cell_angstrom": [10.5, 10.5, 28.0], "elements": "O Si O O O Si Si Si Si O O Si O O Si O O Si O O O Si O O O O O Si Si Si O O O O O Si O Si O Si O O O Si Si O O O Si Si O O Si O Si O O O O O O Si O O Si O O O O O O Si Hf O O Hf O Hf O Hf O O Hf O Hf O O O O O Hf Hf Hf O O Hf O O O Hf O Hf O Hf O O O O Hf Hf Hf Hf O Hf O O O Hf O O O O O Hf O Hf O O O O Hf O O O O Hf O O O O O Hf O O O Ga O Be O O O Ga Ga O Ga O Be O Ga O Ga O O", "tags": "0001011010000111101011011110001101000101110000011001111010000110010101112222112111222211111122212211222211112211122221122121221111122111212222111111111111111111111", "positions_angstrom": [[9.705, 2.914, 5.083], [5.353, 4.503, 6.494], [2.316, 9.972, 5.608], [6.243, 3.503, 10.262], [0.91, 6.389, 7.423], [7.166, 8.397, 15.276], [6.019, 10.336, 11.328], [0.956, 6.766, 5.824], [1.194, 8.568, 10.795], [6.154, 0.969, 7.689], [7.594, 1.298, 5.521], [10.492, 2.656, 8.233], [0.578, 3.699, 7.138], [6.48, 6.225, 9.809], [4.968, 2.571, 10.688], [1.472, 7.378, 9.761], [1.667, 9.973, 10.126], [9.18, 1.547, 5.86], [5.558, 10.093, 9.78], [6.654, 5.392, 6.114], [2.027, 4.921, 12.34], [1.489, 8.815, 13.691], [1.204, 1.643, 8.611], [8.375, 3.291, 16.404], [6.312, 7.117, 16.004], [5.506, 1.39, 11.689], [8.738, 8.664, 15.755], [7.882, 5.614, 7.12], [3.874, 9.891, 6.144], [2.011, 6.292, 8.609], [10.144, 8.783, 11.318], [9.09, 6.058, 9.962], [5.508, 2.968, 5.977], [3.92, 6.327, 11.076], [10.183, 0.298, 5.51], [0.75, 9.684, 6.073], [4.953, 0.424, 5.442], [7.911, 6.998, 9.421], [9.308, 1.839, 7.458], [2.998, 4.991, 11.052], [9.677, 0.127, 9.637], [3.863, 3.598, 11.243], [0.666, 5.363, 5.001], [6.073, 1.426, 6.124], [3.725, 6.947, 6.306], [9.153, 5.271, 6.275], [5.13, 4.514, 8.115], [2.296, 4.987, 9.544], [8.12, 1.91, 15.661], [10.303, 4.247, 5.816], [4.221, 5.457, 5.849], [9.932, 3.425, 9.5], [0.707, 0.144, 9.01], [7.61, 0.844, 16.847], [6.273, 4.721, 9.236], [3.804, 10.355, 7.708], [9.562, 1.17, 15.211], [2.442, 7.147, 5.37], [4.506, 8.368, 6.069], [0.769, 9.697, 7.706], [0.193, 8.203, 5.607], [8.88, 9.612, 10.637], [7.676, 10.348, 11.486], [7.91, 7.113, 7.77], [4.909, 0.551, 8.658], [2.12, 8.451, 12.176], [7.689, 4.542, 8.341], [4.313, 1.854, 9.392], [3.37, 6.848, 7.903], [2.806, 8.778, 14.608], [7.978, 8.502, 9.897], [0.594, 1.215, 14.545], [0.327, 6.835, 22.392], [0.318, 2.833, 20.824], [0.326, 5.358, 21.008], [3.824, 1.581, 22.405], [0.799, 10.273, 13.803], [9.162, 10.044, 17.34], [2.076, 5.685, 22.824], [0.452, 2.702, 18.783], [6.986, 1.917, 14.541], [3.791, 9.128, 17.149], [5.574, 4.245, 21.298], [5.576, 0.433, 22.831], [0.323, 1.578, 22.404], [7.322, 10.612, 21.01], [5.831, 4.508, 15.554], [1.968, 4.111, 19.171], [5.436, 6.722, 18.865], [0.008, 0.933, 17.961], [4.348, 7.93, 15.47], [2.048, 5.081, 17.302], [7.325, 6.834, 22.395], [3.821, 8.082, 20.817], [0.324, 10.613, 21.003], [7.396, 7.388, 18.834], [2.073, 2.875, 22.779], [7.32, 2.835, 20.819], [0.491, 7.615, 14.013], [5.678, 10.451, 17.5], [5.577, 8.124, 22.772], [7.324, 1.583, 22.403], [3.826, 10.61, 21.016], [2.074, 4.243, 21.303], [2.368, 1.568, 18.76], [1.707, 1.27, 15.778], [3.808, 6.436, 16.82], [9.28, 6.644, 18.753], [5.574, 9.496, 21.3], [9.074, 9.499, 21.289], [6.82, 5.846, 14.264], [2.098, 10.565, 17.466], [6.5, 4.424, 12.994], [3.825, 6.829, 22.4], [2.068, 8.127, 22.77], [9.067, 2.879, 22.781], [7.32, 8.084, 20.81], [0.435, 7.8, 18.654], [7.259, 9.006, 17.704], [9.076, 5.69, 22.822], [3.824, 5.358, 21.009], [5.914, 9.46, 15.46], [9.075, 8.13, 22.76], [3.792, 7.875, 18.76], [3.821, 2.831, 20.819], [2.073, 9.496, 21.295], [8.699, 5.785, 15.304], [9.234, 3.826, 19.124], [9.284, 9.22, 19.157], [5.672, 3.951, 19.191], [9.171, 4.906, 17.264], [9.076, 0.435, 22.82], [5.575, 5.683, 22.823], [5.267, 9.391, 19.195], [7.338, 5.554, 17.814], [5.438, 5.147, 17.413], [2.07, 0.433, 22.823], [2.084, 9.264, 19.158], [7.324, 5.362, 21.007], [0.327, 8.084, 20.806], [5.572, 2.876, 22.774], [9.073, 4.247, 21.304], [2.357, 4.223, 15.426], [3.834, 3.682, 17.418], [5.237, 9.194, 12.159], [5.753, 3.161, 14.07], [5.716, 1.541, 18.822], [9.135, 4.639, 9.54], [3.951, 2.709, 14.107], [0.459, 3.815, 17.139], [0.371, 6.388, 16.809], [2.234, 3.708, 13.64], [4.011, 2.486, 18.9], [0.91, 2.444, 13.587], [4.312, 7.649, 12.206], [4.79, 6.874, 13.816], [6.585, 2.689, 19.385], [7.392, 7.756, 13.813], [3.314, 2.532, 15.858], [0.535, 9.101, 17.042], [9.916, 7.171, 15.328], [2.116, 6.684, 18.741], [4.038, 1.062, 16.798]]}, "run_times": ["melt and quench of 2 cells with the learned potential PET-MAD, 64 runs (163 atoms): 2,956 to 6,486 s each on 4 vCPUs (AMD EPYC).", "r²SCAN relaxation, 128 runs (163 atoms): 114 to 1,093 s each on 16 vCPUs (AMD EPYC, Intel Xeon).", "HSE06 single point, 4 runs (163 atoms): 380 to 1,127 s each on 16 vCPUs (AMD EPYC, Intel Xeon)."]}